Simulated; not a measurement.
{"formula": "Ca2FeGaO5", "space_group": "Pnma", "property": "magnetic ground state among collinear orders", "method": {"name": "r²SCAN+U (U = 2.5 eV on Fe)", "program": "dft", "known_error": "On oxides and halides with a U in our tests, it told rightly whether a magnet has a net moment or is an antiferromagnet in 158 of 184, missed measured ordered moments by 0.3 μB on average, and gave an order to 10 of 11 that really have none. Its competing phases and elements may have used one too. Put on one zero, their energies agreed within 0.13 meV per atom in nine of ten, but about one magnetic run in fifty ended in another state."}, "notes": ["The moments are spins alone, and a site's is that within a sphere whose radius is about 0.4 of its atom's shortest bond.", "A label such as O2 counts that element's sites, in the structure's order.", "In our tests on oxides, the gap in r²SCAN with a U missed measured ones by 0.5 eV on average, and was about as often too wide as too narrow."], "caution": "Some of these results are doubtful; see the notes after them.", "values": {"magnetic_order": "antiferromagnetic", "kind_of_order_is_decided_in_this_method": true, "net_moment_μB_per_formula_unit": 0.0, "site_moments_μB": {"Fe": [3.9, -3.9], "O2": [0.06, -0.06]}, "list_of_orders": [{"order": "the ground state's order (spins opposed in all of the Fe–Fe pairs at 3.91 Å, none at 5.44 Å and all at 7.28 Å)", "energy_meV_per_magnetic_atom": -199}, {"order": "spins opposed in all of the Fe–Fe pairs at 3.91 Å, none at 5.44 Å and half at 7.28 Å", "energy_meV_per_magnetic_atom": -197}, {"order": "spins opposed in all of the Fe–Fe pairs at 3.91 Å, none at 5.44 Å and none at 7.28 Å", "energy_meV_per_magnetic_atom": -195}, {"order": "spins opposed in half of the Fe–Fe pairs at 3.91 Å, all at 5.44 Å and all at 7.28 Å", "energy_meV_per_magnetic_atom": -112}, {"order": "parallel spins", "energy_meV_per_magnetic_atom": 0}]}, "structure": {"cell": {"a": 5.41, "b": 14.592, "c": 5.62}, "sites": [["Ca", "8d", 0.0225, 0.1087, 0.4745], ["Fe", "4a", 0, 0, 0], ["Ga", "4c", 0.0472, 0.25, 0.932], ["O", "4c", 0.3923, 0.25, 0.8697], ["O", "8d", 0.0331, 0.6427, 0.9227], ["O", "8d", 0.2338, 0.5166, 0.2667]], "relaxed_in": "r²SCAN+U (U = 2.5 eV on Fe)", "starting_structure": "a calculated one from the Materials Project"}, "ground_state": {"method": "r²SCAN+U", "program": "dft", "energy_above_hull_meV_per_atom": 0}, "notes_on_the_results": {"notes": ["By their coarse meshes of k-points, the list's energies can be several meV off.", "Spins are opposed in all of the Fe–Fe pairs at 3.90 Å and in none at 5.41 Å. The spins form alternating (011) layers, 2.6 Å apart. The pairs that O bridges at over 140° are Fe–O–Fe at 3.90 Å (164°), all opposed.", "This is the lowest state found from 17 collinear starts. The list's distances and energies, per Fe, are from rougher runs with fewer k-points, on the structure relaxed from parallel spins. With the two compared states relaxed and with the full k-points, this state lies 205 meV per Fe below parallel spins. The list leaves out further states, from −112 up."]}}